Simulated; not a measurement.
{"formula": "ZrCoNi4", "space_group": "F-43m", "property": "orbital make-up of the electronic states", "method": {"name": "r²SCAN, with Löwdin's projections of the states", "program": "our DFT code", "known_error": "In our tests on 61 crystals, our DFT code and VASP agreed within 0.05 eV on a centre and 1 point on a share nine times in ten, but another choice of orbitals often changes a share by 10 to 60% of itself, and typically moves a centre by 0.1 eV, or by 0.3 for an early metal's d and 0.7 for a metal's p."}, "notes": ["Our DFT code projects the states on free atoms' orbitals, made orthogonal by Löwdin's method, and our own script averages over energy, so counts and shares are approximate.", "A shell's centre is the mean energy of the middle 80% of its filled states, over all its element's atoms, and its marks are the means around their 10% and 90% points. Its count includes its share of the bonds, so a formally empty shell has one too.", "Energies are from the Fermi level, and states are counted down to −12 eV, or −17 for Zr 4d. A shell may have gaps between its marks, so its centre is a mean and needn't be a level. Weight in a distant band can pull a mark far out, and the centre too.", "Densities of states are of both spins, and are converged to about 5%, except beside narrow peaks and in dips. Those at the Fermi level are averaged over about 0.1 eV, so beside a steep edge they take in its tail.", "The rest of the states lies in shells that aren't named, such as most elements' outer s, or in no orbital, as between the atoms. Most metals' empty p shells aren't projected on, so their neighbours' counts and shares take in part of that weight.", "The remaining notes are on the crystal's structure and ground state.", "r²SCAN puts the magnetic metals Cr, Fe and Co too low in energy beside many of their compounds, so one that has been made can seem unstable, most of all where that element is among its competing phases.", "r²SCAN can give a metal moments that are too large, or that the real one lacks, and can choose the wrong order."], "values": {"filled_shells": {"Zr 4d": {"electrons_per_atom": 3.3, "centre_eV": -2.77, "lower_mark_eV": -5.0, "upper_mark_eV": -0.7}, "Co 3d": {"electrons_per_atom": 7.7, "centre_eV": -2.13, "lower_mark_eV": -3.9, "upper_mark_eV": -0.5}, "Ni 3d": {"electrons_per_atom": 8.8, "centre_eV": -2.11, "lower_mark_eV": -3.9, "upper_mark_eV": -0.6}}, "states_at_the_fermi_level_per_eV_per_atom": 0.62, "mean_states_per_eV_per_atom_in_ranges_from_the_fermi_level": {"−1.5 to 0 eV": 1.87, "−0.3 to 0 eV": 0.77, "0 to 0.3 eV": 0.53, "0 to 1.5 eV": 0.65}, "shares_at_the_fermi_level_percent": {"Ni 3d": 67, "Co 3d": 11, "Zr 4d": 10, "the rest": 12}, "states_at_the_fermi_level_per_eV_per_atom_of_its_element": {"Zr 4d": 0.39, "Co 3d": 0.41, "Ni 3d": 0.62}}, "structure": {"cell": {"a": 6.672}, "sites": [["Zr", "4a", 0, 0, 0], ["Co", "4c", 0.25, 0.25, 0.25], ["Ni", "16e", 0.6239, 0.6239, 0.6239]], "relaxed_in": "r²SCAN", "starting_structure": "a calculated one from the Alexandria database"}, "ground_state": {"method": "r²SCAN", "program": "our DFT code", "energy_above_hull_meV_per_atom": 29, "magnetic_order": "ferromagnetic"}, "notes_on_the_results": {"notes": ["Within 1.5 eV of the Fermi level the density of states, per eV and atom and averaged over about 0.1 eV, is highest (3.23) at −1.10 eV. It stays above half of that from −1.78 to −0.38 eV, which reaches beyond those 1.5 eV. Within 1.5 eV of the Fermi level it is lowest (0.36) at +0.30 eV."]}, "run_times": {"this_property": ["Our DFT code, r²SCAN single point with density of states (6 atoms, 9×9×9 k-mesh, 17×17×17 k-mesh for the density of states, spin-polarised): 77 s on 4 vCPUs (AMD EPYC)."]}}